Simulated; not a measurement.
{"formula": "BaCaAg2In2", "space_group": "P-3m1", "property": "relaxed structure and formation energy", "method": {"name": "r²SCAN", "program": "dft", "known_error": "On alloys and other crystals with few anions or none in our tests, it missed measured formation enthalpies by 0.05 eV per atom and volumes by 1.5% on average. Its competing phases and elements may have used any of our builds. Put on one zero, their energies agreed within 0.13 meV per atom in nine of ten, but about one magnetic run in fifty ended in another state."}, "notes": ["A learned potential took the relaxation's first steps, and DFT finished it. No distortion of lower symmetry was looked for, except any that an order of spins or orbitals brings, so the crystal may be unstable against one.", "The hull is built from a list of measured and predicted phases of these elements, in the same method. Most of those were relaxed by a learned potential and then loosely by DFT, which in a few left the potential's cell as it was.", "In our tests the cohesive energies of 22 transition metals missed by 0.4 eV per atom on average, and a compound carries its elements' errors in proportion.", "The states at the Fermi level are averaged over about 0.1 eV.", "The formation energy is relative to bcc Ba, fcc Ca, fcc Ag and tetragonal In.", "Our list of phases has no other structure of this formula, so none was compared."], "structure": {"cell": {"a": 4.939, "c": 8.115}, "sites": [["Ba", "1a", 0, 0, 0], ["Ca", "1b", 0, 0, 0.5], ["Ag", "2d", "1/3", "2/3", 0.3136], ["In", "2d", "1/3", "2/3", 0.6975]], "relaxed_in": "r²SCAN", "before_relaxation": {"source": "a calculated one from the Alexandria database", "space_group": "P-3m1", "cell": {"a": 4.978, "c": 8.112}, "sites": [["Ba", "1a", 0, 0, 0], ["Ca", "1b", 0, 0, 0.5], ["Ag", "2d", "1/3", "2/3", 0.3085], ["In", "2d", "1/3", "2/3", 0.7011]]}}, "values": {"formation_energy_eV_per_atom": -0.43, "energy_above_hull_meV_per_atom": 38, "cohesive_energy_eV_per_atom": 2.87, "band_gap_eV": 0.0, "states_at_fermi_level_per_eV_per_atom": 0.85, "unenhanced_sommerfeld_coefficient_mJ_per_K2_per_mol_of_atoms": 2.0, "density_g_per_cm3": 6.03, "volume_Å3_per_atom": 28.57, "magnetic_order": "none", "dimensions_of_bonding": 3, "is_polar": false, "nearest_neighbours_Å": {"Ag–In": 2.85, "Ca–Ag": 3.23, "Ba–In": 3.76}, "neighbours": {"Ba": "6 In at 3.76 Å, 6 Ag at 3.82 Å and 2 Ca at 4.06 Å", "Ca": "6 Ag at 3.23 Å, 6 In at 3.27 Å and 2 Ba at 4.06 Å", "Ag": "4 In (3 at 2.85 and 1 at 3.12 Å), 3 Ca at 3.23 Å and 3 Ba at 3.82 Å", "In": "4 Ag (3 at 2.85 and 1 at 3.12 Å), 3 Ca at 3.27 Å and 3 Ba at 3.76 Å"}, "lowest_mixture_of_other_formulas": [{"formula": "CaAg2", "space_group": "Imma", "share_of_atoms": 0.5, "formation_energy_eV_per_atom": -0.28, "structure_is_from": "the Materials Project"}, {"formula": "BaIn2", "space_group": "Imma", "share_of_atoms": 0.5, "formation_energy_eV_per_atom": -0.655, "structure_is_from": "the Materials Project"}], "energy_above_that_mixture_meV_per_atom": 38}, "notes_on_the_results": {"notes": ["No lower state came from starting with parallel spins."]}, "run_times": {"relaxation_and_ground_state": ["The learned potential PET-MAD, first guess at the structure, which DFT may not use (6 atoms): 12 s on 4 vCPUs (Intel Xeon).", "r²SCAN single point, 5 runs (6 atoms): from 8 s (240 k-points, light settings) to 16 s (600 k-points) on 4 vCPUs (AMD EPYC), summing to 66 s.", "r²SCAN relaxation (6 atoms, 288 k-points, 5 steps): 14 s on 4 vCPUs (AMD EPYC).", "r²SCAN single point with band energies (6 atoms, 320 k-points, bands at 173 k-points): 20 s on 4 vCPUs (AMD EPYC).", "Together these used 7.5 vCPU-minutes."]}}